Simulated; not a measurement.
{"formula": "Rb2TlMn2F7", "space_group": "I4/mmm", "property": "refractive index and optical absorption", "method": {"name": "r²SCAN+U by independent particles, moved to HSE06's gap, without excitons, local fields, phonons or spin–orbit coupling", "program": "dft", "known_error": "We have no test on magnets, and in our tests on 54 other crystals with direct gaps over 1.2 eV, it missed the refractive index measured below the gap by 3% on average."}, "notes": ["In a magnet one shift for all transitions is crude, and those within an ion's own shell, which colour many such crystals, are missing. If p, d or f levels of Tl form a band edge, spin–orbit coupling mixes them, which can brighten a weak or forbidden transition, though not one that parity forbids, and can shrink the spread between polarisations.", "Spin–orbit coupling, which is left out, narrows the band gap by an estimated 0.30 eV, and may move the onsets by as much.", "The onsets share the error of HSE06's gap. In our tests on 44 magnetic insulators of 3d metals, HSE06 missed the measured gap, mostly an edge of absorption, by 0.7 eV on average, and was usually too wide.", "The remaining notes are on the crystal's structure and ground state.", "In our tests on five chlorides and bromides, the gap in r²SCAN with a U was up to 1.5 eV too narrow. We have tested no fluoride, whose gap may be several eV too narrow.", "With spin–orbit coupling a gap in r²SCAN+U is usually too narrow, so it needn't be nearer the real one than the gap without.", "r²SCAN+U can choose the wrong magnetic order, or give one to a crystal that really has none."], "values": {"refractive_index_at_long_wavelengths": 1.59, "electronic_permittivity": 2.52, "refractive_index_at_589_nm": 1.61, "refractive_index_at_589_nm_by_polarisation": {"across c": 1.61, "along c": 1.6}, "birefringence_at_long_wavelengths": 0.004, "birefringence_at_589_nm": 0.005, "abbe_number": 50, "onset_of_direct_absorption_at_1_per_μm_eV": 5.2, "onset_above_band_gap_eV": 0.4, "onset_of_direct_absorption_at_10_per_μm_eV": 6.53, "direct_absorption_at_589_nm_per_μm": 0, "efficiency_of_an_ideal_solar_cell_0.5_μm_thick_by_direct_absorption_percent": 0.0}, "structure": {"cell": {"a": 4.238, "c": 22.319}, "sites": [["Rb", "4e", 0, 0, 0.1855], ["Tl", "2a", 0, 0, 0], ["Mn", "4e", 0, 0, 0.4045], ["F", "2b", 0, 0, 0.5], ["F", "4e", 0, 0, 0.3103], ["F", "8g", 0, 0.5, 0.0953]], "relaxed_in": "r²SCAN+U (U = 1.7 eV on Mn)", "starting_structure": "a calculated one from the Alexandria database"}, "ground_state": {"method": "r²SCAN+U", "program": "dft", "energy_above_hull_meV_per_atom": 22, "magnetic_order": "antiferromagnetic"}, "notes_on_the_results": {"notes": ["Every transition is moved up by 1.00 eV, which makes the least direct gap 4.83 eV, as in HSE06. The band gap in HSE06 is 4.79 eV, and without phonons nothing is absorbed between the two.", "The transition across r²SCAN+U's least direct gap is weak: its Kane energy 2|p|²/m is 0.03 eV, as a mean over polarisations (0.00 across c and 0.08 along c). Several states lie at each end, and the Kane energy is summed over those at one end. The first transition at that point whose mean Kane energy is 1 eV or more lies 1.21 eV higher.", "Direct absorption that is under 1 per μm, but can still matter in a thick piece, begins at the least direct gap of 4.83 eV.", "Some polarisation reaches 1 per μm at 4.87 eV, and at 5.29 eV all of them do, a spread of 0.42 eV. By axis, it is first reached at 5.29 eV across c and 4.87 eV along c. In between, the strongest absorption falls back to 2.0 per μm, at 5.29 eV.", "Up to 12 eV, the mean ε₂, smoothed by 0.1 eV, has peaks of 3.1 at 7.9 eV, 2.1 at 8.5 eV and 2.1 at 9.8 eV."]}, "run_times": {"this_property": ["HSE06 single point with band energies (24 atoms, 20 k-points, bands at 5 k-points, spin-polarised): 46 s on 16 vCPUs (AMD EPYC).", "r²SCAN+U single point with independent-particle optics (24 atoms, 100 k-points, 211 bands, k·p interpolation between the k-points, spin-polarised): 3.1 min on 16 vCPUs (Intel Xeon).", "r²SCAN+U single point with independent-particle optics (24 atoms, 100 k-points, 1 k-point for the optics, 65 empty bands, spin-polarised): 73 s on 16 vCPUs (Intel Xeon).", "Together these used 81 vCPU-minutes."]}}